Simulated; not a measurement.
{"formula": "Na7Ga2P5", "space_group": "P2_1/m", "property": "refractive index and optical absorption", "method": {"name": "r²SCAN by independent particles, moved to HSE06's gap, without excitons, local fields, phonons or spin–orbit coupling", "program": "dft", "known_error": "In our tests on 54 crystals with direct gaps over 1.2 eV, it missed the refractive index measured below the gap by 3% on average, while Abbe numbers were about a quarter too high, and absorption near the edge was often only half the measured."}, "notes": ["Local fields, which are strong in a molecule or a molecular ion, would lower the index most along its bonds, and can halve the birefringence.", "The onsets share the error of HSE06's gap. In our tests on 150 semiconductors to which it gave 1 to 4 eV, HSE06 missed the measured gap by 0.3 eV on average, and was up to about 1 eV too narrow in ionic ones.", "Coordinates of k are in the reciprocal axes of the conventional cell.", "The remaining notes are on the crystal's structure and ground state.", "The gap in r²SCAN is typically 20 to 30% too narrow, by our tests."], "caution": "Some of these results are doubtful; see the notes after them.", "structure": {"cell": {"a": 7.017, "b": 12.292, "c": 7.437, "beta": 118.03}, "sites": [["Na", "2e", 0.0661, 0.25, 0.2593], ["Na", "2e", 0.2536, 0.25, 0.8467], ["Na", "2e", 0.6167, 0.25, 0.4072], ["Na", "4f", 0.3076, 0.5783, 0.8847], ["Na", "4f", 0.3922, 0.075, 0.5832], ["Ga", "4f", 0.0864, 0.5869, 0.1699], ["P", "2e", 0.7103, 0.25, 0.8307], ["P", "4f", 0.027, 0.5878, 0.4668], ["P", "4f", 0.2672, 0.0759, 0.1436]], "relaxed_in": "r²SCAN", "starting_structure": "a guess, made by putting other elements into another crystal's structure, and relaxing or resizing it with learned potentials"}, "values": {"refractive_index_at_long_wavelengths": 2.73, "electronic_permittivity": 7.46, "refractive_index_at_589_nm": 3.21, "refractive_index_at_589_nm_by_polarisation": {"at 50° from a": 3.11, "at 22° from c": 3.18, "along b": 3.33}, "birefringence_at_long_wavelengths": 0.162, "birefringence_at_589_nm": 0.223, "abbe_number": null, "onset_of_direct_absorption_at_1_per_μm_eV": 2.06, "onset_above_band_gap_eV": 0.58, "onset_of_direct_absorption_at_10_per_μm_eV": 2.48, "direct_absorption_at_589_nm_per_μm": 1.2, "efficiency_of_an_ideal_solar_cell_0.5_μm_thick_by_direct_absorption_percent": 15.2}, "ground_state": {"method": "r²SCAN", "program": "dft", "energy_above_hull_meV_per_atom": 0, "magnetic_order": "none"}, "notes_on_the_results": {"notes": ["Every transition is moved up by 0.37 eV, which makes the least direct gap 1.63 eV, as in HSE06. The band gap in HSE06 is 1.48 eV, and without phonons nothing is absorbed between the two.", "The transition across r²SCAN's least direct gap, at a point near k = (0.14, 0, −0.03), is forbidden or nearly so: its Kane energy 2|p|²/m is under 0.01 eV. The first transition at that point whose mean Kane energy is 1 eV or more lies 1.05 eV higher.", "Direct absorption that is under 1 per μm, but can still matter in a thick piece, begins at the least direct gap of 1.63 eV.", "Some polarisation reaches 1 per μm at 1.97 eV, and at 2.24 eV all of them do, a spread of 0.26 eV. The first polarisation lies nearly perpendicular to the ab plane and the last at 8° from a, 77° apart.", "Up to 9 eV, the mean ε₂, smoothed by 0.1 eV, has a peak of 13 at 4.8 eV.", "Light of 589 nm lies above the direct gap, so the index there is the real part of a complex one, which we haven't tested and which can change fast with the wavelength. The mean index rises by 0.3080 from 656 to 486 nm, for an Abbe number of 7.2, which doesn't count, since the crystal absorbs at or near those wavelengths.", "Sunlight (AM1.5G) offers 29.7 mA/cm² above the band gap of 1.48 eV, of which a film 500 nm thick on a mirror, with no reflection at its front, absorbs 14.2 by direct transitions. With only the radiative loss of a perfect absorber with that gap, a film's efficiency would be 15.2%."]}, "run_times": {"this_property": ["HSE06 single point with band energies (28 atoms, 24 k-points, bands at 6 k-points): 68 s on 32 vCPUs (Intel Xeon).", "r²SCAN single point with independent-particle optics (28 atoms, 32 k-points, 223 bands, k·p interpolation between the k-points): 5.0 min on 4 vCPUs (Intel Xeon).", "r²SCAN single point with independent-particle optics (28 atoms, 32 k-points, 1 k-point for the optics, 39 empty bands): 19 s on 16 vCPUs (Intel Xeon).", "Together these used 61 vCPU-minutes."]}}